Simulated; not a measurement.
{"formula": "Bi7Ta3O18", "space_group": "P1", "property": "point defect", "of": {"defect": "interstitial H"}, "method": {"name": "HSE06 supercell at one k-point, with the atoms held where r²SCAN left them after a search in PBEsol, and corrected for its size", "program": "VASP 6.6.1, with our DFT code for the band gap and the permittivities, and pydefect 0.10.1 for the correction", "known_error": "Hydrogen's levels were 0.09 eV from measured ones on average in eight semiconductors, though in wide gaps it came out deep where a shallow state is also seen."}, "notes": ["Charges from +1 to −1 were calculated, in a supercell of 112 atoms whose images lie 10.1 Å apart. There, at one mean-value k-point, away from Γ, VASP relaxed twelve defect structures with PBEsol, and then, with r²SCAN, the best at each charge that the defect held. A relaxation stops, often at its first step in the second functional, once it is predicted to gain under 4 meV more in the first or 8 meV in the second, and that gain is counted. One that runs out of steps may have up to 50 meV left. The size correction (after Kumagai and Oba) uses a static permittivity of 36 to 100 by axis.", "Only its likeliest places were calculated, so a lower one may have been missed. Only the nearest neighbours are listed, so longer bonds may be left out.", "In such a compound of Bi and Ta, HSE06's gap may be too wide as well as too narrow, and the levels' depths err with it.", "The remaining notes are on the crystal's structure and ground state.", "With spin–orbit coupling a gap in r²SCAN is usually too narrow, so it needn't be nearer the real one than the gap without."], "caution": "The crystal's structure or ground state is in some doubt; see the notes after the results.", "values": {"host_band_gap_eV": 3.66, "stable_charges": [1, -1], "transition_levels": [{"charges": "+1/-1", "above_valence_band_eV": 2.85, "below_conduction_band_eV": 0.81}]}, "structure": {"cell": {"a": 6.655, "b": 7.613, "c": 16.687, "alpha": 103.15, "beta": 94.23, "gamma": 90.06}, "sites": [["Bi", "1a", 0, 0, 0], ["Bi", "1a", 0.0025, 0.4811, 0.9764], ["Bi", "1a", 0.132, 0.0336, 0.5845], ["Bi", "1a", 0.1297, 0.5413, 0.6197], ["Bi", "1a", 0.2998, 0.9045, 0.7992], ["Bi", "1a", 0.3573, 0.3889, 0.7959], ["Bi", "1a", 0.4681, 0.7556, 0.016], ["Bi", "1a", 0.4751, 0.2534, 0.0173], ["Bi", "1a", 0.6162, 0.8046, 0.616], ["Bi", "1a", 0.6292, 0.2927, 0.5884], ["Bi", "1a", 0.669, 0.0984, 0.2009], ["Bi", "1a", 0.7206, 0.5939, 0.1897], ["Bi", "1a", 0.9013, 0.7033, 0.4116], ["Bi", "1a", 0.9587, 0.2159, 0.4048], ["Ta", "1a", 0.1915, 0.8427, 0.188], ["Ta", "1a", 0.1952, 0.341, 0.1902], ["Ta", "1a", 0.418, 0.4611, 0.4167], ["Ta", "1a", 0.4237, 0.9566, 0.4119], ["Ta", "1a", 0.828, 0.6462, 0.7936], ["Ta", "1a", 0.8334, 0.1417, 0.7908], ["O", "1a", 0.1228, 0.579, 0.7598], ["O", "1a", 0.1276, 0.1781, 0.7781], ["O", "1a", 0.1179, 0.505, 0.434], ["O", "1a", 0.1239, 0.9272, 0.4443], ["O", "1a", 0.1348, 0.5978, 0.2007], ["O", "1a", 0.1625, 0.3143, 0.0606], ["O", "1a", 0.1655, 0.739, 0.0616], ["O", "1a", 0.2421, 0.0777, 0.1605], ["O", "1a", 0.2882, 0.8222, 0.6656], ["O", "1a", 0.303, 0.9275, 0.2993], ["O", "1a", 0.3086, 0.9812, 0.9652], ["O", "1a", 0.3179, 0.3677, 0.2978], ["O", "1a", 0.316, 0.4717, 0.9347], ["O", "1a", 0.333, 0.3243, 0.6473], ["O", "1a", 0.3575, 0.2192, 0.4375], ["O", "1a", 0.4568, 0.9779, 0.5372], ["O", "1a", 0.4601, 0.563, 0.5369], ["O", "1a", 0.4711, 0.6983, 0.3952], ["O", "1a", 0.4912, 0.3664, 0.156], ["O", "1a", 0.4913, 0.7872, 0.1577], ["O", "1a", 0.5472, 0.1005, 0.8026], ["O", "1a", 0.553, 0.7032, 0.8035], ["O", "1a", 0.6449, 0.0378, 0.0725], ["O", "1a", 0.6947, 0.0068, 0.4012], ["O", "1a", 0.6992, 0.4034, 0.4058], ["O", "1a", 0.7378, 0.5294, 0.0644], ["O", "1a", 0.7766, 0.5397, 0.6687], ["O", "1a", 0.7744, 0.1382, 0.6723], ["O", "1a", 0.798, 0.41, 0.8208], ["O", "1a", 0.8812, 0.7813, 0.5385], ["O", "1a", 0.8872, 0.8817, 0.764], ["O", "1a", 0.9038, 0.1604, 0.912], ["O", "1a", 0.9113, 0.8939, 0.197], ["O", "1a", 0.9153, 0.2987, 0.2016], ["O", "1a", 0.9311, 0.7474, 0.9066], ["O", "1a", 0.9693, 0.2572, 0.533]], "relaxed_in": "r²SCAN", "starting_structure": "a measured one from the Crystallography Open Database"}, "ground_state": {"method": "r²SCAN", "program": "our DFT code", "energy_above_hull_meV_per_atom": 3, "magnetic_order": "none"}, "notes_on_the_results": {"notes": ["VASP then ran HSE06 on four of the defect's structures and on the perfect cell, with the atoms held. Those are the states that were stable in r²SCAN or might become so, and the hybrid hasn't tested any other charge. The valence-band top is the perfect cell's highest level, moved by r²SCAN's step from its k-point to the true top, and the gap of 3.7 eV is HSE06's by our DFT code. These values leave out spin–orbit coupling, which narrows the ground state's gap by 0.33 eV.", "As the Fermi level rises through the gap, the defect's charge goes from +1 to −1. (+1/−1) lies 2.85 eV above the valence-band top and 0.81 eV below the conduction-band bottom. It takes more than one electron at once (negative U), and there the charge 0 lies 0.55 eV higher.", "Counting from the valence-band top, the study from r²SCAN's energies, in the same gap, has (+1/−1) at 2.73 eV.", "At a charge of +1, it has 1 O at 0.97 Å. At a charge of −1, it has 1 Bi at 1.86 Å and 1 O at 2.22 Å.", "The remaining notes are on the crystal's structure and ground state.", "The ground state's band edges weren't searched for again with spin–orbit coupling, so its gap with that may be too wide.", "Without spin–orbit coupling, a wide gap in r²SCAN of an oxide of Bi is typically within about 10% of the measured edge of absorption."]}, "run_times": {"this_property": ["Our DFT code, r²SCAN single point (56 atoms, 12 k-points): 28 s on 16 vCPUs (AMD EPYC).", "Our DFT code, HSE06 single point with band energies (56 atoms, 9 k-points, bands at 3 k-points): 6.4 min on 32 vCPUs (AMD EPYC).", "Our DFT code, r²SCAN single point with band energies (56 atoms, 32 k-points, bands at 4 k-points): 45 s on 16 vCPUs (AMD EPYC).", "Our DFT code, r²SCAN DFPT Γ-point phonons, permittivity and Born charges with their ground state (56 atoms, 12 k-points, further k-points of its own for the field's response): 12 min on 16 vCPUs (AMD EPYC).", "pydefect, finite-size charge corrections, 21 runs: 2 to 7 s each on 4 vCPUs, summing to 69 s.", "Its runs, timed or not, include those on the perfect crystal, and the semilocal search for the defect's structures."]}}